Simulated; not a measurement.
{"formula": "ZnO", "space_group": "P6_3mc", "property": "second-order optical susceptibility", "method": {"name": "r²SCAN perturbation theory to third order, for the electrons at low frequency with the ions held", "program": "The DFT code, with our own scripts for the figures over directions", "known_error": "In our tests on CdTe, ZnGeP₂, GaAs and ZnO, whose gaps in r²SCAN are under 1.5 eV, the largest entries were 1.2, 1.2, 1.35 and 3.2 times those measured with infrared light (ZnO's by Zu et al., arXiv:2304.14532), and a smaller entry was far rougher."}, "notes": ["The response has local fields but no excitons, and keeps r²SCAN's own gap, which is about 1.2 eV on its k-mesh, though a mesh can miss the band edges.", "d is half of χ⁽²⁾, in Voigt's notation with x along a and z along c. Symmetry, and Kleinman's at low frequency, gives the entries that aren't listed, and all change sign in the inverted crystal.", "A powder's d is Kurtz and Perry's root mean square over orientations, which ignores phase matching. The largest d is a size, without its sign.", "r²SCAN can make the gap of an oxide of Zn far too narrow and the electrons' response too large, as in our tests it made ZnO's d₃₃ three times what Zu et al. (arXiv:2304.14532) measured.", "The remaining notes are on the crystal's structure and ground state.", "A crystal with this formula and space group has been made, but this one began from another, predicted structure, and needn't have the same arrangement of atoms.", "The gap of an oxide of Zn, Cd, In or tetravalent Sn in r²SCAN is often half the real one."], "structure": {"cell": {"a": 3.226, "c": 10.473}, "sites": [["Zn", "2a", 0, 0, 0], ["Zn", "2b", "1/3", "2/3", 0.2502], ["O", "2a", 0, 0, 0.1887], ["O", "2b", "1/3", "2/3", 0.4385]], "relaxed_in": "r²SCAN", "starting_structure": "a calculated one from the Open Quantum Materials Database"}, "values": {"powder_d_pm_per_V": 12.2, "largest_d_with_pump_and_harmonic_polarised_alike_pm_per_V": 24.0, "light_polarised_for_that_d": "along c", "d_pm_per_V": {"d33": -24.0, "d31": 10.5}, "refractive_indices_for_light_polarised": {"across c": 2.106, "along c": 2.112}, "miller_ratio_pm_per_V": 0.299}, "measured": ["Measured on ZnO (wurtzite, P63mc): refractive index 2 (in the basal plane, wavelength within 546-633 nm).", "Measured on ZnO (hexagonal (6mm), P63mc): refractive index 2.123 (at 450 nm, along c).", "Measured on ZnO (wurtzite, P63mc): refractive index 2.02 (single crystal, at 589 nm, in the basal plane, 298 K).", "Measured on ZnO (zincite, P63mc): refractive index 2 (at 656.3 nm, along c).", "Measured on ZnO (zincite, P63mc): refractive index 2.013 (at 589 nm, in the basal plane, natural mineral, contains Mn).", "Measured on ZnO (zincite, P63mc): refractive index 2.02 (at 589 nm, along c)."], "ground_state": {"method": "r²SCAN", "program": "dft", "energy_above_hull_meV_per_atom": 0, "magnetic_order": "none"}, "notes_on_the_results": {"notes": ["Miller's ratio is the powder's d over the cube of the mean linear susceptibility. The run bounds its own numerical error at 0.05 pm/V in an entry of d."]}, "run_times": {"this_property": ["r²SCAN DFPT Raman tensors and χ⁽²⁾ with their ground state (8 atoms, 147 k-points, 676-point k-mesh for the density and further k-points of its own for the field's response): 2.4 min on 16 vCPUs (AMD EPYC)."]}}